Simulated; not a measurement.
{"series": "Li on Y's site in different crystals", "what_changes": "the host, in order of its band gap", "about": "These values are gathered from the members' own records, and the series may have further members that aren't given here. A pair of members is compared in the methods that have both. The methods disagree on it if two put it in opposite orders, each by more than any stated margin, and it's otherwise too close to tell if one is within that margin. Signs are counted likewise. A percentage is null where the mean size is within the margin. Agreement between methods doesn't show that they're right.", "quantities": [{"quantity": "the donor level, at which it stops being positive, in eV below the conduction-band bottom", "methods_and_checks": ["Each member is one guest atom in a supercell at one k-point, corrected for the cell's size, and usually by a larger cell in r²SCAN, which in narrow gaps has four. With VASP its structures were searched for in PBEsol and relaxed in r²SCAN, with rVV10 where that is named. The hybrids HSE06 and DD-RSH-CAM, in our DFT code, start mainly from those and from each other's, and r²SCAN's levels are set against HSE06's band edges, so the three aren't independent. Spin–orbit coupling is left out. Where an element has several sites, members may be on different ones. A value that isn't settled is left out, and the members' own records have further doubts. On 104 measured levels r²SCAN was 14% of the gap off on average, which passed our mark. It missed on 3d metals on a site and in Ge. On 105 measured levels HSE06 was 13% of the gap off on average, which passed our mark. It missed on 3d metals on a site, on interstitials and in Ge. On 98 measured levels DD-RSH-CAM was 16% of the gap off on average, which passed our mark. It missed on 3d metals on a site, on interstitials, in Ge, on single acceptors, on interstitial hydrogen and on 3d metals. The tests of the method as it's run here weren't blind: the calculation, and our rules for which values count, were refined after results on those cases had been seen, though nothing was fitted to them. In earlier blind tests against measurement, all three passed our mark on hydrogen and missed it on single donors, and r²SCAN passed it on 3d metals and missed it on single acceptors. A level in the gap is never negative, so the tally of signs says nothing here."], "members": [{"member": "YAl3N4 (Cm)", "r²SCAN": 2.53, "HSE06": 2.58, "DD-RSH-CAM": 2.59}, {"member": "Y3Al5O12 (Ia-3d)", "note": "None is counted, though there may be one, in r²SCAN. In DD-RSH-CAM a state came from a start with a further trapped hole, which r²SCAN wasn't given.", "HSE06": 5.68, "DD-RSH-CAM": 6.2}, {"member": "YOF (R-3m)", "note": "None is counted, though there may be one, in r²SCAN. It isn't settled in HSE06 and DD-RSH-CAM."}], "agreement": {"margin": 0.05, "all methods": {"on_each_member's_sign": {"agree": 2, "disagree": 0}, "on_each_pair's_order": {"agree": 1, "disagree": 0}}, "DD-RSH-CAM against HSE06": {"on_each_member's_sign": {"agree": 2, "disagree": 0}, "on_each_pair's_order": {"agree": 1, "disagree": 0}, "mean_difference": 0.265, "mean_absolute_difference_as_percent_of_the_mean_size": 6.4, "mean_absolute_difference_in_changes_between_members_as_percent_of_their_mean_size": 16.5}}}, {"quantity": "the acceptor level, at which it turns negative, in eV above the valence-band top", "methods_and_checks": ["Each member is one guest atom in a supercell at one k-point, corrected for the cell's size, and usually by a larger cell in r²SCAN, which in narrow gaps has four. With VASP its structures were searched for in PBEsol and relaxed in r²SCAN, with rVV10 where that is named. The hybrids HSE06 and DD-RSH-CAM, in our DFT code, start mainly from those and from each other's, and r²SCAN's levels are set against HSE06's band edges, so the three aren't independent. Spin–orbit coupling is left out. Where an element has several sites, members may be on different ones. A value that isn't settled is left out, and the members' own records have further doubts. On 104 measured levels r²SCAN was 14% of the gap off on average, which passed our mark. It missed on 3d metals on a site and in Ge. On 105 measured levels HSE06 was 13% of the gap off on average, which passed our mark. It missed on 3d metals on a site, on interstitials and in Ge. On 98 measured levels DD-RSH-CAM was 16% of the gap off on average, which passed our mark. It missed on 3d metals on a site, on interstitials, in Ge, on single acceptors, on interstitial hydrogen and on 3d metals. The tests of the method as it's run here weren't blind: the calculation, and our rules for which values count, were refined after results on those cases had been seen, though nothing was fitted to them. In earlier blind tests against measurement, all three passed our mark on hydrogen and missed it on single donors, and r²SCAN passed it on 3d metals and missed it on single acceptors. A level in the gap is never negative, so the tally of signs says nothing here."], "members": [{"member": "YAl3N4 (Cm)", "note": "It is (0/−2) in HSE06.", "r²SCAN": 1.86, "HSE06": 1.97, "DD-RSH-CAM": 2.33}, {"member": "Y3Al5O12 (Ia-3d)", "note": "It isn't settled in r²SCAN. In DD-RSH-CAM a state came from a start with a further trapped hole, which r²SCAN wasn't given.", "HSE06": 1.22, "DD-RSH-CAM": 2.67}, {"member": "YOF (R-3m)", "note": "It is (0/−2) in each method.", "r²SCAN": 1.83, "HSE06": 2.01, "DD-RSH-CAM": 3.25}], "agreement": {"margin": 0.05, "all methods": {"on_each_member's_sign": {"agree": 3, "disagree": 0}, "on_each_pair's_order": {"agree": 1, "disagree": 1, "too_close_to_tell": 1}}, "DD-RSH-CAM against HSE06": {"on_each_member's_sign": {"agree": 3, "disagree": 0}, "on_each_pair's_order": {"agree": 1, "disagree": 1, "too_close_to_tell": 1}, "mean_difference": 1.02, "mean_absolute_difference_as_percent_of_the_mean_size": 58.7, "mean_absolute_difference_in_changes_between_members_as_percent_of_their_mean_size": 138.0}, "r²SCAN against HSE06": {"on_each_member's_sign": {"agree": 2, "disagree": 0}, "on_each_pair's_order": {"agree": 0, "disagree": 0, "too_close_to_tell": 1}, "mean_difference": -0.145, "mean_absolute_difference_as_percent_of_the_mean_size": 7.3, "mean_absolute_difference_in_changes_between_members_as_percent_of_their_mean_size": null}}}, {"quantity": "formation energy from the elements at 0 K, with the Fermi level in mid-gap, in eV", "methods_and_checks": ["The guest comes from its element at 0 K, and any atom that it replaces returns to its own, so no compound limits their chemical potentials. The Fermi level is in the middle of HSE06's gap, and each method has its own lowest charge there. The elements have r²SCAN's structures and magnetic orders in each method, but for weak moments and moves worth under 0.05 eV, and any change that r²SCAN found in a larger supercell is added in each. Unless it's noted otherwise, the r²SCAN and rev-vdW-DF2 values are VASP's, shifted by our DFT code's difference from it on single points in r²SCAN. The HSE06 value comes from the same code and supercells as its levels, with no dispersion forces. The rev-vdW-DF2 value comes from single points in VASP on r²SCAN's structures and spins, at each charge within 0.5 eV of the lowest in r²SCAN. HSE06's and rev-vdW-DF2's formation energies haven't been checked against measurements."], "members": [{"member": "YAl3N4 (Cm)", "note": "HSE06's value rests on elemental Y, and a hybrid is poorly suited to a metal with partly filled d bands.", "r²SCAN": 3.08, "HSE06": 3.19, "rev-vdW-DF2": 2.67}, {"member": "Y2O3 (Ia-3)", "note": "HSE06's value rests on elemental Y, and a hybrid is poorly suited to a metal with partly filled d bands.", "r²SCAN": 6.52, "HSE06": 6.54, "rev-vdW-DF2": 5.98}, {"member": "Y3Al5O12 (Ia-3d)", "note": "HSE06's value rests on elemental Y, and a hybrid is poorly suited to a metal with partly filled d bands. In DD-RSH-CAM a state came from a start with a further trapped hole, which r²SCAN wasn't given.", "r²SCAN": 6.63, "HSE06": 6.51, "rev-vdW-DF2": 6.25}, {"member": "YOF (R-3m)", "note": "HSE06's value rests on elemental Y, and a hybrid is poorly suited to a metal with partly filled d bands.", "r²SCAN": 6.02, "HSE06": 6.0, "rev-vdW-DF2": 5.5}], "agreement": {"margin": 0.1, "all methods": {"on_each_member's_sign": {"agree": 4, "disagree": 0}, "on_each_pair's_order": {"agree": 5, "disagree": 0, "too_close_to_tell": 1}}, "HSE06 against r²SCAN": {"on_each_member's_sign": {"agree": 4, "disagree": 0}, "on_each_pair's_order": {"agree": 5, "disagree": 0, "too_close_to_tell": 1}, "mean_difference": -0.0025, "mean_absolute_difference_as_percent_of_the_mean_size": 1.2, "mean_absolute_difference_in_changes_between_members_as_percent_of_their_mean_size": 6.5}, "rev-vdW-DF2 against r²SCAN": {"on_each_member's_sign": {"agree": 4, "disagree": 0}, "on_each_pair's_order": {"agree": 6, "disagree": 0}, "mean_difference": -0.462, "mean_absolute_difference_as_percent_of_the_mean_size": 8.3, "mean_absolute_difference_in_changes_between_members_as_percent_of_their_mean_size": 5.3}}}]}